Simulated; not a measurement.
{"series": "H at one Ge vacancy (at Ge74, a vacancy of Ge) in a stack of GeO₂ on Ge(001), by the number of passivating atoms", "what_changes": "the number of passivating atoms", "about": "These values are gathered from the members' own records, and the series may have further members that aren't given here. A pair of members is compared in the methods that have both. The methods disagree on it if two put it in opposite orders, each by more than any stated margin, and it's otherwise too close to tell if one is within that margin. Signs are counted likewise. A percentage is null where the mean size is within the margin. Agreement between methods doesn't show that they're right.", "quantities": [{"quantity": "the binding energy against the free atoms or radicals, in eV, with the Fermi level at mid-gap in Ge", "methods_and_checks": ["Plane-wave PAW DFT, with waves that fade out about a cutoff of 510 eV and end at 561, the one k-point (¼, ¼, ¼) and 0.01 eV of Gaussian smearing. The meta-GGA r²SCAN and the screened hybrid HSE06 each relaxed all the atoms, at a fixed lattice. The learned potential PET-MAD proposed the forms. Each defect is in its lowest held charge, and a group such as OH is whole unless a note says otherwise. A layer's band edges are calculated apart, in the same functional on a k-mesh, and lined up by the potential at its inner atoms. They are the bulk material's, and lack a thin layer's confinement, though a monolayer's are those of the lone sheet. A crystal's have r²SCAN's shift from spin–orbit coupling, which nothing else has, and a glass's lie in the tails of its bands. Against 10 measured activation energies of H₂'s reaction with dangling bonds and of the H's loss, with zero-point terms, HSE06 was 0.35 eV off on average (16% of their size). That missed our marks, but beat predicting no change between like cases. The others' mean misses were: HISS 0.36 eV (17%), r²SCAN 0.39 eV (18%). At the Si and Ge of a channel, its barriers counted from H₂ in the gas were on average 0.33 eV too low (21%), and its energies to free an H atom 0.48 eV too high (18%). Some of the measured barriers count from H₂ dissolved in the oxide, which could move that first error by 0.1 eV (6%) either way. Those are all in Si, SiGe, SiC or SiO₂, and no other material's, passivant's or step's energy was checked. r²SCAN's anharmonic X–H stretches were on average 2.6% from 12 measured ones, some of them on free surfaces. That failed our check, as it did no better between like cases than predicting no change. Against 10 measured levels of dangling bonds at Si and SiC under SiO₂, HSE06 was 0.58 eV off on average (28% of the gap). That failed our check, as it did no better between like cases than predicting no change. On Si its +1/0 levels were on average 0.31 eV too low (28%), and its 0/−1 levels 0.13 eV too high (12%). On SiC those of a C adatom over a second-layer C, which may not be the measured centre, were 2.01 eV too high (62%). Against 46 measured levels of main-group defects in bulk crystals, placed in the middle of such stacks' channels, HSE06 gave a value for 43, and was 0.13 eV off on average (7% of the gap). That missed our marks, but beat predicting no change between like cases. Against 24 measured levels of transition metals placed likewise, HSE06 was 0.18 eV off on average (13% of the gap). That passed our check. Against 9 measured levels in insulators, which are less surely assigned, HSE06 gave a value for 7, and was 0.54 eV off on average (8% of the insulator's calculated gap), mostly too low. That missed our marks, but beat predicting no change between like cases. Against 36 measured valence offsets at insulators, HSE06 was 0.73 eV off on average (36% of their size), mostly too low. That missed our marks, but beat predicting no change between like cases. HSE06's isotropic hyperfine couplings were a median of 22% from 9 measured ones. That missed our marks, but beat predicting no change between like cases. For GeO₂ on Ge(001), the HSE06 barrier for holes from Ge into amorphous GeO₂, as a mean over its interfaces, is 0.64 eV (16%) under the median of 3 laboratories' measurements, which span 0.9 eV. "], "members": [{"member": "H", "note": "At mid-gap HSE06 has the charge −2 when bare, and −1 with the passivant. Bare: In r²SCAN charge 0 lies 0.65 eV lower, by its relaxation alone, once the defect has moved to a site nearby, which isn't counted here. Bare: In r²SCAN charge −1 lies 0.29 eV lower, by its relaxation alone, once the defect has moved to a site nearby, which isn't counted here. With the passivant: In charge −2 and −3 the atoms ended in different forms in HSE06 and r²SCAN, so part of their difference is one of structure.", "HSE06": 3.28, "HISS": 3.69}, {"member": "2 H", "note": "At mid-gap HSE06 has the charge −2 when bare, and 0 with the passivant. Bare: In r²SCAN charge 0 lies 0.65 eV lower, by its relaxation alone, once the defect has moved to a site nearby, which isn't counted here. Bare: In r²SCAN charge −1 lies 0.29 eV lower, by its relaxation alone, once the defect has moved to a site nearby, which isn't counted here.", "HSE06": 5.56, "HISS": 6.01}, {"member": "3 H", "note": "At mid-gap HSE06 has the charge −2 when bare, and −1 with the passivant. Bare: In r²SCAN charge 0 lies 0.65 eV lower, by its relaxation alone, once the defect has moved to a site nearby, which isn't counted here. Bare: In r²SCAN charge −1 lies 0.29 eV lower, by its relaxation alone, once the defect has moved to a site nearby, which isn't counted here.", "HSE06": 8.18, "HISS": 8.82}, {"member": "4 H", "note": "At mid-gap HSE06 has the charge −2 when bare, and 0 with the passivant. Bare: In r²SCAN charge 0 lies 0.65 eV lower, by its relaxation alone, once the defect has moved to a site nearby, which isn't counted here. Bare: In r²SCAN charge −1 lies 0.29 eV lower, by its relaxation alone, once the defect has moved to a site nearby, which isn't counted here.", "HSE06": 10.77, "HISS": 11.63}], "agreement": {"margin": 0.05, "all methods": {"on_each_member's_sign": {"agree": 4, "disagree": 0}, "on_each_pair's_order": {"agree": 6, "disagree": 0}}, "HISS against HSE06": {"on_each_member's_sign": {"agree": 4, "disagree": 0}, "on_each_pair's_order": {"agree": 6, "disagree": 0}, "mean_difference": 0.59, "mean_absolute_difference_as_percent_of_the_mean_size": 8.5, "mean_absolute_difference_in_changes_between_members_as_percent_of_their_mean_size": 6.1}}}, {"quantity": "the energy that passivation takes up, in eV, with atoms exchanged with their elements and the Fermi level at mid-gap in Ge"}, {"quantity": "the level +1/0 with the passivant, in eV over the valence edge of Ge"}, {"quantity": "the level 0/−1 with the passivant, in eV over the valence edge of Ge"}, {"quantity": "the level −1/−2 with the passivant, in eV over the valence edge of Ge"}]}